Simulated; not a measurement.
{"formula": "Y5CuZn4", "space_group": "P4/mmm", "property": "optical response and colour of a metal", "method": {"name": "r²SCAN", "program": "dft", "known_error": "In our tests on 21 metals, its reflectance near 633 nm missed the measured one by 4 percentage points in the median, but by 19 to 28 in copper, TiN and AuAl₂, and in an earlier test by 38 in VN."}, "notes": ["The spectrum is that of independent particles, without local fields or spin–orbit coupling. The free electrons' damping isn't calculated, but taken as 0.1 eV. The transitions between bands are smeared by 0.1 eV, and their lifetimes, which would smooth peaks and dips, are left out.", "A reflectance is a flat surface's at normal incidence, and the colour is that of its mirror reflection in daylight. They and ε are means over polarisations. The film is free-standing and has that mean ε, and the sunlight is AM1.5G. The sphere is far smaller than the wavelength, and a value for a range is a mean over photon energy. The dip is the lowest clear local minimum from 390 to 750 nm, and its place is only rough.", "The lowest plasmon is taken as the first energy at which ε₁ rises through zero with an ε₂ under 2, or under 5 if that zero is sharp. The strongest peak of energy loss can lie far higher. Over 8 eV ε₁ often grazes zero, so the plasmon can be many eV wide, and another zero could have counted. Its energy hasn't been tested against measurement."], "structure": {"cell": {"a": 3.541, "c": 17.762}, "sites": [["Y", "1a", 0, 0, 0], ["Y", "2g", 0, 0, 0.202], ["Y", "2g", 0, 0, 0.4043], ["Cu", "1d", 0.5, 0.5, 0.5], ["Zn", "2h", 0.5, 0.5, 0.1012], ["Zn", "2h", 0.5, 0.5, 0.3019]], "relaxed_in": "r²SCAN", "starting_structure": "a calculated one from the Alexandria database"}, "values": {"unscreened_plasma_energy_of_free_electrons_eV": 3.83, "least_unscreened_plasma_energy_over_polarisations_eV": 3.44, "polarisation_of_plasmon_and_onset": "across c", "lowest_plasmon_eV": 12.61, "interband_onset_eV": null, "reflectance_percent": {"450 nm": 45, "550 nm": 47, "633 nm": 48, "650 nm": 48}, "permittivity_at_633_nm": {"ε1": 1.6, "ε2": 16}, "dip_in_reflectance": {"wavelength_nm": 400, "reflectance_percent": 44}, "interband_ε2": {"0.5 eV": 32, "0.75 eV": 20, "1 eV": 17, "1.25 eV": 16, "1.5 eV": 17, "2 eV": 15, "3 eV": 12, "5 eV": 5.0}, "colour_CIELAB": {"L*": 74, "a*": 0, "b*": 2, "C*": 2}, "sunlight_absorbed_by_an_opaque_piece_percent": 47, "daylight_through_a_10_nm_film_percent": 30, "width_of_hyperbolic_range_eV": 0.0, "absorption_of_a_small_sphere_in_water_um2_per_um3": {"400 to 700 nm": 17, "700 to 1350 nm": 7.8}, "mean_interband_ε2_from_800_to_2500_nm": 19}, "ground_state": {"method": "r²SCAN", "program": "dft", "energy_above_hull_meV_per_atom": 6, "magnetic_order": "none"}, "notes_on_the_results": {"notes": ["The free electrons' plasma energy is 3.83 eV (4.0 across c and 3.4 along c). The plasmon is given for light polarised across c, where the crystal conducts best. That polarisation's ε₁ first rises through zero at 1.27 eV, but with an ε₂ of 17 that is too damped to count as a plasmon. The lowest zero that is sharp, or has little loss, is the plasmon at 12.61 eV.", "Up to 8 eV, the mean ε₂ of the transitions between bands has a local peak of 5.8 at 6.6 eV. For light polarised across c, the ε₂ of the transitions between bands is already over 1 at 0.3 eV, the lowest energy that is looked at, so no onset is given. A clear window, in which it stays under 1 just above the plasmon, is looked for only where the plasmon lies under 5 eV.", "The absorption of a small sphere of it in water has no strong, clear peak between 0.5 and 5 eV, but rises to 106 μm² per μm³ by 5 eV. The sphere's plasmon needs ε₁ near −3.5 and a small ε₂.", "From 3.29 eV to 3.39 eV, ε₁ is negative for one polarisation and positive for another. But to count as hyperbolic it has to be larger in size than ε₂ in both, and no such range is 0.05 eV wide. Within that stretch it comes nearest at 3.34 eV, where ε is 0.79 + 14i across c and −0.70 + 13i along c."]}, "run_times": {"this_property": ["r²SCAN single point with independent-particle optics (10 atoms, 288 k-points, 153 bands, k·p interpolation between the k-points): 1.7 min on 4 vCPUs (AMD EPYC)."]}}